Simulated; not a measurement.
{"formula": "Cs2NbCl4F2", "space_group": "C2/m", "property": "relaxed structure and formation energy", "method": {"name": "r²SCAN+rVV10", "program": "dft"}, "notes": ["A learned potential took the relaxation's first steps, and DFT finished it. No distortion of lower symmetry was looked for, except any that an order of spins or orbitals brings, so the crystal may be unstable against one.", "The hull is built from a list of measured and predicted phases of these elements, in the same method. Most of those were relaxed by a learned potential and then loosely by DFT, which in a few left the potential's cell as it was.", "In our tests the cohesive energies of 22 transition metals missed by 0.4 eV per atom on average, and a compound carries its elements' errors in proportion.", "A label such as Cl1 counts that element's sites, in the structure's order.", "The formation energy is relative to bcc Cs, bcc Nb, Cl₂ molecules and F₂ molecules.", "Our list of phases has no other structure of this formula, so none was compared.", "Its gap is called direct or indirect in the zone of the magnetic cell, which is twice as large as the crystal's primitive cell and folds its bands.", "Without a U, the gap in r²SCAN+rVV10 of a compound with moments on an open d shell can be several times too narrow.", "r²SCAN+rVV10 can choose the wrong magnetic order, or give one to a crystal that really has none."], "values": {"formation_energy_eV_per_atom": -2.495, "energy_above_hull_meV_per_atom": 0, "cohesive_energy_eV_per_atom": 4.2, "band_gap_eV": 1.28, "gap_is_direct": true, "least_direct_gap_eV": 1.28, "density_g_per_cm3": 3.5, "volume_Å3_per_atom": 28.4, "magnetic_order": "antiferromagnetic", "kind_of_order_is_decided_in_this_method": true, "net_moment_μB_per_formula_unit": 0.0, "dimensions_of_bonding": 3, "is_polar": false, "nearest_neighbours_Å": {"Nb–F": 1.91, "Nb–Cl": 2.46, "Cs–F": 3.24}, "neighbours": {"Cs": "2 F at 3.24 Å and 8 Cl at 3.51 to 3.61 Å", "Nb": "2 F at 1.91 Å (180° apart) and 4 Cl at 2.46 Å [NbF₂Cl₄ octahedron]", "Cl1": "1 Nb at 2.46 Å and 4 Cs (2 at 3.53 and 2 at 3.55 Å)", "Cl2": "1 Nb at 2.46 Å and 4 Cs (2 at 3.51 and 2 at 3.61 Å)", "F": "1 Nb at 1.91 Å and 2 Cs at 3.24 Å"}, "lowest_mixture_of_other_formulas": [{"formula": "Cs2NbCl6", "space_group": "I4/mmm", "share_of_atoms": 0.333, "formation_energy_eV_per_atom": -2.057, "structure_is_by_analogy": true}, {"formula": "CsNbF6", "space_group": "R-3", "share_of_atoms": 0.296, "formation_energy_eV_per_atom": -3.455, "structure_is_from": "the Materials Project"}, {"formula": "Cs3Nb2Cl9", "space_group": "P6_3/mmc", "share_of_atoms": 0.259, "formation_energy_eV_per_atom": -2.012, "structure_is_by_analogy": true}, {"formula": "CsCl", "space_group": "Pm-3m", "share_of_atoms": 0.111, "formation_energy_eV_per_atom": -2.341, "structure_is_from": "the Materials Project"}], "energy_above_that_mixture_meV_per_atom": -4}, "structure": {"cell": {"a": 9.601, "b": 10.309, "c": 7.083, "beta": 133.18}, "sites": [["Cs", "4g", 0, 0.2207, 0], ["Nb", "2c", 0, 0, 0.5], ["Cl", "4h", 0, 0.2387, 0.5], ["Cl", "4i", 0.2763, 0, 0.9703], ["F", "4i", 0.1618, 0, 0.4327]], "relaxed_in": "r²SCAN+rVV10", "before_relaxation": {"source": "a calculated one, made by putting other elements into a structure from the Materials Project or the Crystallography Open Database and relaxing it with the learned potential PET-OMat", "space_group": "C2/m", "cell": {"a": 9.973, "b": 10.75, "c": 7.353, "beta": 132.67}, "sites": [["Cs", "4g", 0, 0.2231, 0], ["Nb", "2c", 0, 0, 0.5], ["Cl", "4h", 0, 0.2301, 0.5], ["Cl", "4i", 0.269, 0, 0.9495], ["F", "4i", 0.1521, 0, 0.4219]]}}, "notes_on_the_results": {"on_the_method": {"known_error": "On compounds with a large volume per atom in our tests, it missed measured formation enthalpies by 0.06 eV per atom and volumes by 1.7% on average. Its competing phases and elements may have used any of our builds. Put on one zero, their energies agreed within 0.13 meV per atom in nine of ten, but about one magnetic run in fifty ended in another state."}}, "run_times": {"relaxation_and_ground_state": ["The learned potential PET-MAD, first guess at the structure, which DFT may not use (9 atoms): 12 s on 4 vCPUs (AMD EPYC).", "r²SCAN+rVV10 single point, 5 runs (9 atoms): from 9 s (48 k-points, light settings) to 24 s (36 k-points, spin-polarised) on 4 vCPUs (Intel Xeon), summing to 84 s.", "r²SCAN+rVV10 single point, 7 runs (spin-polarised): from 8 s (18 atoms, 24 k-points, light settings) to 18 s (18 atoms, 72 k-points) on 16 vCPUs (Intel Xeon), summing to 74 s.", "r²SCAN+rVV10 relaxation (9 atoms, 36 k-points, spin-polarised, 6 steps): 13 s on 16 vCPUs (Intel Xeon).", "r²SCAN+rVV10 single point with band energies, 2 runs (18 atoms, 72 k-points, spin-polarised): 21 s (bands at 11 k-points) and 44 s (bands at 55 k-points) on 16 vCPUs (Intel Xeon).", "Together these used 47 vCPU-minutes."]}}